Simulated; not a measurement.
{"formula": "AgC6F5", "space_group": "Cmcm", "property": "quasiparticle band gap", "method": {"name": "G₀W₀ from r²SCAN with the DFT code's correction for the incomplete basis, without phonons or spin–orbit coupling, but for the values that name the coupling", "program": "The DFT code, with the basis correction from", "known_error": "In our tests on 29 compounds of Ag, G₀W₀ from r²SCAN with the basis correction and the self-energy's diagonal alone missed 16 measured band gaps by 0.2 eV on average (by 7% in the median) and by 0.4 at worst, and was too wide in 4 and too narrow in 12. It lay from 0.27 eV below to 0.70 eV above the 13 measured optical gaps, which excitons can lower, and differed from them by 9% in the median. Spin–orbit coupling was included in those tests."}, "notes": ["For the gap with spin–orbit coupling, each band edge is moved as the coupling moves it in r²SCAN.", "Excitons absorb light below this gap: in our calculations on halides by 0.1 eV in a network with a narrow gap, as in PbI₂, and by 0.5 to 2.3 eV where the gap is wide or the complexes are separate, as in NaCl, LiF and Cs₂TiBr₆.", "Coordinates of k are in the reciprocal axes of the conventional cell."], "structure": {"cell": {"a": 9.677, "b": 11.279, "c": 5.517}, "sites": [["Ag", "4a", 0, 0, 0], ["C", "4c", 0, 0.1503, 0.25], ["C", "4c", 0, 0.4008, 0.25], ["C", "8g", 0.1216, 0.2168, 0.25], ["C", "8g", 0.1239, 0.3393, 0.25], ["F", "4c", 0, 0.5186, 0.25], ["F", "8g", 0.2429, 0.3996, 0.25], ["F", "8g", 0.245, 0.1619, 0.25]], "relaxed_in": "r²SCAN+rVV10", "starting_structure": "a measured one from the Crystallography Open Database"}, "values": {"band_gap_eV": 5.12, "gap_type": "indirect", "valence_top_at": "zone-boundary point k = (0, 1, 0)", "conduction_bottom_at": "near k = (0, 0.67, 0.33)", "least_direct_gap_eV": 5.65, "least_direct_gap_at": "near k = (0, 0.98, 0.19)", "numerical_error_eV": 0.25, "quasiparticle_weight_at_valence_top": 0.79, "quasiparticle_weight_at_conduction_bottom": 0.81, "gap_between_the_same_states_in_r²SCAN_eV": 3.17, "gap_between_the_same_states_with_bare_exchange_eV": 10.4, "band_gap_with_spin_orbit_eV": 5.11, "least_direct_gap_with_spin_orbit_eV": 5.63}, "ground_state": {"method": "r²SCAN+rVV10", "program": "dft", "energy_above_hull_meV_per_atom": 391, "band_gap_eV": 3.15, "magnetic_order": "none"}, "notes_on_the_results": {"notes": ["G₀W₀ starts from r²SCAN without rVV10, whose gap on this structure is 3.16 eV.", "On 16 k-points, with the screening and the empty bands cut off at 100 eV, G₀W₀'s gap is an unconverged 4.80 eV between the final edge states. Extrapolating the mesh, from 8 and 16 points, changes that by −0.01 eV. The DFT code's own correction for the incomplete basis, taken from two further runs on that finer mesh, one without it and one with it and with the program's own choice of bands and screening cutoff, changes it by +0.34 eV. An edge lies between the mesh's points, where the correction is interpolated. The numerical error is about ±0.25 eV, mostly from the basis. The basis's share of that error isn't measured for this crystal, but is taken as 40% of the correction, and at least 0.25 eV.", "The compact d levels of Ag converge very slowly with the basis in GW, so where they form a band edge, the gap rests on the DFT code's correction for that basis, and may be off by a few tenths of an eV.", "Spin–orbit coupling changes r²SCAN's gap by under 0.02 eV.", "As is usual, this G₀W₀ takes only the self-energy's diagonal, and linearises the quasiparticle equation. The weights Z are from the runs without the basis correction.", "The DFT code gives the quasiparticle levels and their correction for the basis, and our own scripts extrapolate them in k-points and interpolate them onto a denser mesh of k-points."]}, "run_times": {"this_property": ["G₀W₀@r²SCAN quasiparticle energies with their ground state (24 atoms, 8 k-points, 762 bands, 100 eV screening cutoff): 24 s on 4 vCPUs (AMD EPYC).", "G₀W₀@r²SCAN quasiparticle energies with their ground state (24 atoms, 16 k-points, 762 bands, 100 eV screening cutoff): 21 s on 16 vCPUs (AMD EPYC).", "r²SCAN+rVV10 single point with band energies, 2 runs (24 atoms, 32 k-points, bands at 3 k-points): 8 to 9 s each on 4 vCPUs (AMD EPYC).", "G₀W₀@r²SCAN quasiparticle energies without the basis correction, with their ground state (24 atoms, 16 k-points, 762 bands, 100 eV screening cutoff): 3.2 min on 4 vCPUs (Intel Xeon).", "G₀W₀@r²SCAN quasiparticle energies with the basis correction, with their ground state (24 atoms, 16 k-points, 474 bands, 101 eV screening cutoff): 3.5 min on 4 vCPUs (Intel Xeon).", "r²SCAN single point, 2 runs (24 atoms): 12 s (32 k-points) and 21 s (128 k-points) on 4 vCPUs (AMD EPYC).", "r²SCAN single point with band energies (24 atoms, 32 k-points, bands at 56 k-points): 11 s on 16 vCPUs (AMD EPYC).", "r²SCAN single point with band energies, 2 runs (24 atoms, 32 k-points): 14 s (bands at 15 k-points) and 16 s (bands at 21 k-points) on 4 vCPUs (AMD EPYC).", "r²SCAN+SOC single point with band energies (24 atoms, 32 k-points, with a search for the band edges over many further k-points): 16 s on 16 vCPUs (AMD EPYC).", "r²SCAN single point with band energies (24 atoms, 32 k-points, bands at 2 k-points): 9 s on 4 vCPUs (AMD EPYC).", "Together these used 47 vCPU-minutes."]}}